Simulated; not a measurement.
{"formula": "TiVW14", "space_group": "Cmmm", "property": "orbital make-up of the electronic states", "method": {"name": "r²SCAN, with Löwdin's projections of the states", "program": "our DFT code", "known_error": "In our tests on 61 crystals, our DFT code and VASP agreed within 0.05 eV on a centre and 1 point on a share nine times in ten, but another choice of orbitals often changes a share by 10 to 60% of itself, and typically moves a centre by 0.1 eV, or by 0.3 for an early metal's d and 0.7 for a metal's p."}, "notes": ["Our DFT code projects the states on free atoms' orbitals, made orthogonal by Löwdin's method, and our own script averages over energy, so counts and shares are approximate.", "A shell's centre is the mean energy of the middle 80% of its filled states, over all its element's atoms, and its marks are the means around their 10% and 90% points. Its count includes its share of the bonds, so a formally empty shell has one too.", "Energies are from the Fermi level, and states are counted down to −17 eV. A shell may have gaps between its marks, so its centre is a mean and needn't be a level. Weight in a distant band can pull a mark far out, and the centre too.", "Densities of states are of both spins, and are converged to about 5%, except beside narrow peaks and in dips. Those at the Fermi level are averaged over about 0.1 eV, so beside a steep edge they take in its tail.", "The rest of the states lies in shells that aren't named, such as most elements' outer s, or in no orbital, as between the atoms. Most metals' empty p shells aren't projected on, so their neighbours' counts and shares take in part of that weight.", "These states are calculated without spin–orbit coupling, which would split W 5d."], "structure": {"cell": {"a": 6.313, "b": 8.931, "c": 8.912}, "sites": [["Ti", "2a", 0, 0, 0], ["V", "2b", 0.5, 0, 0], ["W", "2c", 0.5, 0, 0.5], ["W", "2d", 0, 0, 0.5], ["W", "4e", 0.25, 0.25, 0], ["W", "4f", 0.25, 0.25, 0.5], ["W", "8n", 0, 0.2496, 0.2479], ["W", "8o", 0.2518, 0, 0.2498]], "relaxed_in": "r²SCAN", "starting_structure": "a calculated one from the Alexandria database"}, "values": {"filled_shells": {"Ti 3d": {"electrons_per_atom": 2.9, "centre_eV": -1.79, "lower_mark_eV": -4.3, "upper_mark_eV": -0.5}, "V 3d": {"electrons_per_atom": 3.9, "centre_eV": -1.78, "lower_mark_eV": -3.9, "upper_mark_eV": -0.6}, "W 5d": {"electrons_per_atom": 4.9, "centre_eV": -2.91, "lower_mark_eV": -5.2, "upper_mark_eV": -1.1}}, "states_at_the_fermi_level_per_eV_per_atom": 0.35, "mean_states_per_eV_per_atom_in_ranges_from_the_fermi_level": {"−1.5 to 0 eV": 0.75, "−0.3 to 0 eV": 0.32, "0 to 0.3 eV": 0.4, "0 to 1.5 eV": 0.55}, "shares_at_the_fermi_level_percent": {"W 5d": 65, "V 3d": 7, "Ti 3d": 6, "the rest": 22}, "states_at_the_fermi_level_per_eV_per_atom_of_its_element": {"Ti 3d": 0.36, "V 3d": 0.41, "W 5d": 0.26}}, "ground_state": {"method": "r²SCAN", "program": "our DFT code", "energy_above_hull_meV_per_atom": 14, "magnetic_order": "none"}, "notes_on_the_results": {"notes": ["Within 1.5 eV of the Fermi level the density of states, per eV and atom and averaged over about 0.1 eV, is highest (1.28) at the lower end of that range. Within 1.5 eV of the Fermi level it is lowest (0.31) at −0.15 eV."]}, "run_times": {"this_property": ["Our DFT code, r²SCAN single point with density of states (16 atoms, 196 k-points, 1,352-point k-mesh for the density of states): 59 s on 16 vCPUs (AMD EPYC)."]}}